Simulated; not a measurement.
{"formula": "Zr2Pt4Zn3", "space_group": "C2/m", "property": "electric field gradients and quadrupole couplings", "method": {"name": "r²SCAN", "program": "dft", "known_error": "These runs use's own PAW data, which differ from the ground state's."}, "notes": ["The gradients are for atoms at rest. Vzz is the tensor's principal value of largest size. A coupling is the size of eQVzz/h, for the isotope's tabulated quadrupole moment Q (Stone, IAEA, INDC(NDS)-0833, 2021). A site's number counts its element's sites in the structure's order.", "Spin–orbit coupling is left out, which can move the gradients at and beside Pt. In our tests it moved some heavy elements' by next to nothing, and Bi's in Bi₂Se₃ by over half."], "caution": "Some of these results are doubtful; see the notes after them.", "values": {"sites": {"Zr": {"Vzz_1e21_V_per_m2": 6.65, "asymmetry": 0.11, "isotope": "91Zr", "quadrupole_coupling_size_MHz": 28.3, "highest_NQR_line_MHz": 8.47}, "Pt1": {"Vzz_1e21_V_per_m2": 4.97, "asymmetry": 0.71, "Vzz_axis": "along b"}, "Pt2": {"Vzz_1e21_V_per_m2": -4.24, "asymmetry": 0.83, "Vzz_axis": "along c (along its bonds to Zn and Zr)"}, "Zn1": {"Vzz_1e21_V_per_m2": 1.34, "asymmetry": 0.08, "isotope": "67Zn", "quadrupole_coupling_size_MHz": 3.95, "highest_NQR_line_MHz": 1.18}, "Zn2": {"Vzz_1e21_V_per_m2": -2.43, "asymmetry": 0.31, "isotope": "67Zn", "quadrupole_coupling_size_MHz": 7.18, "highest_NQR_line_MHz": 2.12}}}, "structure": {"cell": {"a": 8.78, "b": 4.077, "c": 8.451, "beta": 108.3}, "sites": [["Zr", "4i", 0.3158, 0, 0.7738], ["Pt", "4i", 0.0296, 0, 0.3384], ["Pt", "4i", 0.3444, 0, 0.1102], ["Zn", "2a", 0, 0, 0], ["Zn", "4i", 0.3528, 0, 0.4431]], "relaxed_in": "r²SCAN", "starting_structure": "a calculated one from the Alexandria database"}, "ground_state": {"method": "r²SCAN", "program": "dft", "energy_above_hull_meV_per_atom": 53, "magnetic_order": "none"}, "notes_on_the_results": {"notes": ["By Löwdin's projections in the DFT code, Pt1's d orbitals hold 9.10 electrons, and dxy + dx²−y² − (dxz + dyz)/2 − dz² is +0.02, with z along the axis of Vzz; Pt2's d orbitals hold 9.03 electrons, and dxy + dx²−y² − (dxz + dyz)/2 − dz² is +0.01, with z along the axis of Vzz. These counts move charge from anions to cations, so they compare only between sites with like neighbours, and to about 0.03 electron. A positive imbalance makes Vzz more positive, but uneven p orbitals, which aren't counted, often outweigh it.", "The gradient at Pt1 and Pt2 is what is left of large parts that cancel.", "At Zr, Zn1 and Zn2, a coarser mesh of k-points may change the gradient by up to a quarter, or by 0.04 × 10²¹ V/m² where it is small.", "We haven't compared a gradient at Pt1 and Pt2 with measurement, so the known error doesn't cover it.", "Where the asymmetry is near 1, Vzz's sign and axis say little."]}, "run_times": {"this_property": ["r²SCAN single point with electric field gradients (9 atoms, 2,800 k-points): 79 s on 16 vCPUs (Intel Xeon).", "r²SCAN single point with electric field gradients on a coarser k-mesh as a check (9 atoms, 1,512 k-points): 1.7 min on 4 vCPUs (Intel Xeon).", "r²SCAN single point (9 atoms, 576 k-points): 16 s on 16 vCPUs (AMD EPYC).", "Together these used 32 vCPU-minutes."]}}